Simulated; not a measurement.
{"formula": "SrAg6F8", "space_group": "R-3", "property": "electronic permittivity and Born charges", "method": {"name": "HSE06 perturbation theory, with the ions held, on the structure from r²SCAN", "program": "dft", "known_error": "In our tests of HSE06 on 19 crystals without moments, the electronic permittivity was typically 2% from the measured one, and at worst 35% too low."}, "notes": ["The indices and the reflectance, at normal incidence, hold well below the gap and above the vibrations, and the polarisability is by Clausius and Mossotti's relation. A single permittivity is a mean over directions, and the single index and the reflectance follow from the mean electronic permittivity. The principal indices are listed lowest first, and the birefringence is their spread.", "Tensors have x along a and y in the plane of a and b, and a Born tensor is that of the atom at its site's listed position, with a row for each direction of the field. An element's sites are numbered in the structure's order.", "The structure's stability wasn't tested in HSE06.", "The remaining notes are on the crystal's structure and ground state.", "r²SCAN puts Cu's and Ag's filled d levels too high, so such a compound's gap is typically 1 to 2 eV too narrow, and can close."], "caution": "Some of these results are doubtful; see the notes after them.", "structure": {"cell": {"a": 9.522, "c": 8.954}, "sites": [["Ag", "18f", 0.0041, 0.2192, 0.3805], ["Sr", "3a", 0, 0, 0], ["F", "6c", 0, 0, 0.2815], ["F", "18f", 0.0446, 0.7811, 0.101]], "relaxed_in": "r²SCAN", "starting_structure": "a calculated one from the Alexandria database"}, "values": {"electronic_permittivity": 3.01, "refractive_index": 1.74, "principal_refractive_indices": [1.733, 1.736, 1.736], "birefringence": 0.003, "reflectance_below_the_gap": 0.072, "electronic_polarisability_Å3_per_formula_unit": 22.5, "electronic_permittivity_tensor": [[3.01, 0, 0], [0, 3.01, 0], [0, 0, 3.0]], "born_charges_e": [{"site": "Ag", "mean": 1.25, "tensor": [[1.18, -0.15, 0], [-0.2, 1.39, 0.17], [0.04, 0.16, 1.19]]}, {"site": "Sr", "mean": 2.69, "tensor": [[2.67, -0.13, 0], [0.13, 2.67, 0], [0, 0, 2.74]]}, {"site": "F1", "mean": -1.23, "tensor": [[-1.27, -0.13, 0], [0.13, -1.27, 0], [0, 0, -1.14]]}, {"site": "F2", "mean": -1.29, "tensor": [[-1.33, 0.08, -0.23], [0, -1.29, -0.11], [-0.26, -0.06, -1.26]]}]}, "ground_state": {"method": "r²SCAN", "program": "dft", "energy_above_hull_meV_per_atom": 58, "magnetic_order": "none"}, "notes_on_the_results": {"notes": ["Where the gap without exact exchange is narrow or closed, as it is here, HSE06's electronic permittivity can be far off."]}, "run_times": {"this_property": ["HSE06 single point (15 atoms, 54 k-points): 23 s on 16 vCPUs (AMD EPYC).", "HSE06 DFPT permittivity and Born charges with their ground state (15 atoms, 54 k-points, further k-points of its own for the field's response): 2.0 min on 32 vCPUs (AMD EPYC).", "Together these used 71 vCPU-minutes."]}}